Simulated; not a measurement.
{"formula": "C6H11Cl3O2", "space_group": "P2_1", "property": "orbital make-up of the electronic states", "method": {"name": "r²SCAN+rVV10, with Löwdin's projections of the states", "program": "our DFT code", "known_error": "In our tests on 61 crystals, our DFT code and VASP agreed within 0.05 eV on a centre and 1 point on a share nine times in ten, but another choice of orbitals often changes a share by 10 to 60% of itself, and typically moves a centre by 0.1 eV, or by 0.3 for an early metal's d and 0.7 for a metal's p."}, "notes": ["Our DFT code projects the states on free atoms' orbitals, made orthogonal by Löwdin's method, and our own script averages over energy, so counts and shares are approximate.", "A shell's centre is the mean energy of the middle 80% of its filled states, over all its element's atoms, and its marks are the means around their 10% and 90% points. Its count includes its share of the bonds, so a formally empty shell has one too.", "What a shell has below the lowest energy that is counted, as in the 2s bands of N, O and F, is left out, so its count can be short.", "Energies are from the valence-band top, and states are counted down to −12 eV. A shell may have gaps between its marks, so its centre is a mean and needn't be a level. Weight in a distant band can pull a mark far out, and the centre too.", "The shares of the highest filled and the lowest empty state are means over any states that are degenerate with them. Those within 0.3 eV can differ, since a flatter band nearby can outweigh that state.", "The rest of the states lies in shells that aren't named, such as most elements' outer s, or in no orbital, as between the atoms.", "The remaining notes are on the crystal's structure and ground state.", "Another structure of this formula, in space group P2_1/c, lies 6 meV per atom below the crystal.", "In a crystal of molecules, the gap in r²SCAN+rVV10 was typically 35 to 45% narrower than by G₀W₀ in our tests."], "values": {"filled_shells": {"C 2p": {"electrons_per_atom": 2.8, "centre_eV": -4.48, "lower_mark_eV": -8.2, "upper_mark_eV": -1.4}, "H 1s": {"electrons_per_atom": 0.7, "centre_eV": -4.81, "lower_mark_eV": -10.0, "upper_mark_eV": -1.4}, "O 2p": {"electrons_per_atom": 4.8, "centre_eV": -3.45, "lower_mark_eV": -8.1, "upper_mark_eV": -0.5}, "Cl 3p": {"electrons_per_atom": 5.1, "centre_eV": -1.47, "lower_mark_eV": -4.8, "upper_mark_eV": -0.2}}, "shares_within_0.3_eV_of_the_valence_band_top_percent": {"Cl 3p": 56, "O 2p": 21, "C 2p": 17, "H 1s": 4, "the rest": 1}, "shares_within_0.3_eV_of_the_conduction_band_bottom_percent": {"C 2p": 35, "Cl 3p": 27, "H 1s": 9, "O 2p": 2, "the rest": 28}, "shares_of_the_highest_filled_state_percent": {"Cl 3p": 54, "O 2p": 22, "C 2p": 21, "H 1s": 1, "the rest": 1}, "shares_of_the_lowest_empty_state_percent": {"C 2p": 38, "Cl 3p": 27, "H 1s": 7, "O 2p": 2, "the rest": 25}}, "structure": {"cell": {"a": 7.838, "b": 5.933, "c": 9.532, "beta": 96.85}, "sites": [["C", "2a", 0.0432, 0, 0.1984], ["C", "2a", 0.0637, 0.626, 0.704], ["C", "2a", 0.1702, 0.835, 0.2762], ["C", "2a", 0.189, 0.8002, 0.7776], ["C", "2a", 0.2963, 0.9094, 0.6728], ["C", "2a", 0.4284, 0.7587, 0.6175], ["H", "2a", 0.0412, 0.7262, 0.4324], ["H", "2a", 0.0848, 0.3779, 0.3725], ["H", "2a", 0.0409, 0.4126, 0.8831], ["H", "2a", 0.1163, 0.9302, 0.8252], ["H", "2a", 0.1374, 0.4972, 0.655], ["H", "2a", 0.2073, 0.9771, 0.5865], ["H", "2a", 0.2398, 0.749, 0.1997], ["H", "2a", 0.2627, 0.9262, 0.3504], ["H", "2a", 0.3644, 0.6136, 0.5636], ["H", "2a", 0.4786, 0.1988, 0.2966], ["H", "2a", 0.496, 0.8486, 0.5411], ["O", "2a", 0.0444, 0.2334, 0.4075], ["O", "2a", 0.0831, 0.6668, 0.3467], ["Cl", "2a", 0.1687, 0.1958, 0.1077], ["Cl", "2a", 0.3243, 0.6734, 0.9216], ["Cl", "2a", 0.3986, 0.1586, 0.7535]], "relaxed_in": "r²SCAN+rVV10", "starting_structure": "a measured one from the Crystallography Open Database"}, "ground_state": {"method": "r²SCAN+rVV10", "program": "our DFT code", "energy_above_hull_meV_per_atom": 160, "magnetic_order": "none"}, "notes_on_the_results": {"notes": ["The remaining notes are on the crystal's structure and ground state.", "Its volume ends 7% smaller than in the measured structure from which it began. The calculation leaves out thermal and zero-point expansion."]}, "run_times": {"this_property": ["Our DFT code, r²SCAN+rVV10 single point with density of states (44 atoms, 60 k-points, 420-point k-mesh for the density of states): 97 s on 16 vCPUs (AMD EPYC)."]}}